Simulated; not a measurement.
{"formula": "YAu4Zn2", "space_group": "I4/mmm", "property": "plasma frequency and Fermi velocity", "method": {"name": "r²SCAN", "program": "The DFT code and BoltzTraP2 26.3.1", "known_error": "In our tests on 28 metals, its plasma frequencies missed the measured ones by 13% in the median and were mostly too high, most of all in the magnets Fe and FeSn, at 1.7 and 2.6 times the measured."}, "notes": ["BoltzTraP2 interpolated the bands from 1060 irreducible k-points. The sums over the Fermi surface are at 300 K, without spin–orbit coupling. The plasma frequency is Drude's, unscreened. All electrons are taken to have one mean free path λ, which isn't calculated. Correlations that make electrons heavier are left out."], "structure": {"cell": {"a": 6.925, "c": 5.275}, "sites": [["Y", "2a", 0, 0, 0], ["Au", "8h", 0.2997, 0.2997, 0], ["Zn", "4d", 0, 0.5, 0.25]], "relaxed_in": "r²SCAN", "starting_structure": "a calculated one from the Alexandria database"}, "values": {"plasma_frequency_eV": 5.74, "rms_fermi_velocity_1e5_m_per_s": 7.51, "resistivity_times_mean_free_path_1e-16_ohm_m2": 12.1, "lowest_plasma_frequency_eV": 5.71, "highest_plasma_frequency_eV": 5.76, "resistivity_times_mean_free_path_along_best_axis_1e-16_ohm_m2": 11.5, "resistivity_times_mean_free_path_along_worst_axis_1e-16_ohm_m2": 13.2}, "ground_state": {"method": "r²SCAN", "program": "dft", "energy_above_hull_meV_per_atom": 0, "magnetic_order": "none"}, "notes_on_the_results": {"notes": ["The plasma frequency is 5.76 eV in the ab plane and 5.71 along c, with a root mean square of 5.74. On their own k-mesh, these sums have 0.40 states per eV and atom at the Fermi level.", "The resistivity times λ is 11.5 × 10⁻¹⁶ Ω m² in the ab plane and 13.2 along c, with a harmonic mean of 12.1."]}, "run_times": {"this_property": ["r²SCAN single point with band energies, 2 runs (7 atoms, 320 k-points): 14 s (bands at 75 k-points) and 26 s (bands at 196 k-points) on 4 vCPUs (AMD EPYC).", "r²SCAN single point with band energies, 5 runs (7 atoms, 320 k-points): from 11 s to 19 s (both of those: bands at 320 k-points) on 16 vCPUs (AMD EPYC), summing to 72 s.", "BoltzTraP2, band interpolation and Boltzmann transport, 4 runs (7 atoms, 4 bands): from 9 s (196 irreducible k-points) to 17 s (1,060 irreducible k-points) on 4 vCPUs (AMD EPYC), summing to 47 s.", "Together these used 25 vCPU-minutes."]}}